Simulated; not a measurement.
{"formula": "Sr3CoFe2O9", "space_group": "C2/m", "property": "orbital make-up of the electronic states", "method": {"name": "r²SCAN+U (U = 2.3 eV on Co and 2.5 eV on Fe), with Löwdin's projections of the states", "program": "our DFT code", "known_error": "In our tests on eleven compounds of Cr to Ni, VASP's U, which acts on other orbitals than our DFT code's, gave the d states 1 to 9 points more of the valence edge, in one made the lowest empty state another band's, and moved the d states' centre up by up to 0.4 eV and the anion's p down by up to 0.6 in the five where those were compared, while another choice of orbitals often changes a share by 10 to 60% of itself."}, "notes": ["Our DFT code projects the states on free atoms' orbitals, made orthogonal by Löwdin's method, and our own script averages over energy, so counts and shares are approximate.", "A shell's centre is the mean energy of the middle 80% of its filled states, over all its element's atoms, and its marks are the means around their 10% and 90% points. Its count includes its share of the bonds, so a formally empty shell has one too.", "What a shell has below the lowest energy that is counted, as in the 2s bands of N, O and F, is left out, so its count can be short.", "Energies are from the Fermi level, and states are counted down to −12 eV. A shell may have gaps between its marks, so its centre is a mean and needn't be a level. Weight in a distant band can pull a mark far out, and the centre too.", "The U lowers the filled states of the shell that it acts on and raises the empty ones, so these figures depend on its size.", "Densities of states are of both spins, and are converged to about 5%, except beside narrow peaks and in dips. Those at the Fermi level are averaged over about 0.1 eV, so beside a steep edge they take in its tail.", "The rest of the states lies in shells that aren't named, such as most elements' outer s, or in no orbital, as between the atoms. Most metals' empty p shells aren't projected on, so their neighbours' counts and shares take in part of that weight.", "The empty d shell of Sr is projected on for the shares, and not for the counts.", "The d shell of Sr is wide enough to take in part of the neighbours' states, so its weight at the Fermi level can be too high.", "The remaining notes are on the crystal's structure and ground state.", "r²SCAN+U can choose the wrong magnetic order, or give one to a crystal that really has none.", "With a U, an order of the d orbitals can distort a crystal far more than it really does."], "caution": "The crystal's structure or ground state is in some doubt; see the notes after the results.", "structure": {"cell": {"a": 9.408, "b": 5.467, "c": 6.664, "beta": 90.92}, "sites": [["Sr", "2a", 0, 0, 0], ["Sr", "4i", 0.3348, 0, 0.3335], ["Co", "2c", 0, 0, 0.5], ["Fe", "4i", 0.3336, 0, 0.8335], ["O", "2b", 0, 0.5, 0], ["O", "4e", 0.25, 0.25, 0], ["O", "4i", 0.1528, 0, 0.6656], ["O", "8j", 0.092, 0.2579, 0.331]], "relaxed_in": "r²SCAN+U (U = 2.3 eV on Co and 2.5 eV on Fe)", "starting_structure": "a calculated one from the Alexandria database"}, "values": {"filled_shells": {"Co 3d": {"electrons_per_atom": 6.8, "centre_eV": -5.2, "lower_mark_eV": -7.3, "upper_mark_eV": -1.8}, "Fe 3d": {"electrons_per_atom": 5.6, "centre_eV": -6.03, "lower_mark_eV": -7.4, "upper_mark_eV": -2.4}, "O 2p": {"electrons_per_atom": 5.1, "centre_eV": -2.68, "lower_mark_eV": -5.7, "upper_mark_eV": -0.9}}, "states_at_the_fermi_level_per_eV_per_atom": 0.077, "mean_states_per_eV_per_atom_in_ranges_from_the_fermi_level": {"−1.5 to 0 eV": 0.62, "−0.3 to 0 eV": 0.091, "0 to 0.3 eV": 0.098, "0 to 1.5 eV": 0.2}, "shares_at_the_fermi_level_percent": {"O 2p": 74, "Fe 3d": 16, "Co 3d": 5, "the rest": 5}, "states_at_the_fermi_level_per_eV_per_atom_of_its_element": {"Sr 4d": 0.001, "Co 3d": 0.053, "Fe 3d": 0.092, "O 2p": 0.095}}, "ground_state": {"method": "r²SCAN+U", "program": "our DFT code", "energy_above_hull_meV_per_atom": 21, "magnetic_order": "ferromagnetic"}, "notes_on_the_results": {"notes": ["Within 1.5 eV of the Fermi level the density of states, per eV and atom and averaged over about 0.1 eV, is highest (1.11) at −1.45 eV. It stays above half of that from −2.93 to −0.68 eV, which reaches beyond those 1.5 eV. Within 1.5 eV of the Fermi level it is lowest (0.064) at −0.10 eV.", "The remaining notes are on the crystal's structure and ground state.", "The crystal's relaxation began in space group P-3m1 with 15 atoms in the primitive cell, and didn't keep that symmetry.", "The electrons with a U may settle in several states, and this is the lowest that a search found in this cell.", "The crystal comes out as a metal with its U, which suits insulators: a U favours moments, and an order of charges or orbitals that would open a gap can be missed."]}, "run_times": {"this_property": ["Our DFT code, r²SCAN+U single point with density of states, 2 runs (15 atoms, 384 k-points, 1,960-point k-mesh for the density of states, spin-polarised): 2.0 to 2.1 min each on 16 vCPUs (AMD EPYC).", "Of these, the runs added for the analysis of the shells (methods run: r²SCAN+U) used 34 vCPU-minutes.", "Of these, the runs added for the analysis of the Fermi level (methods run: r²SCAN+U) used 32 vCPU-minutes.", "A calculation may also rest on runs that weren't added for it."]}}